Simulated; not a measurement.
{"formula": "RbCd4AsP2", "space_group": "R-3m", "property": "effective masses", "method": {"name": "r²SCAN+rVV10 without spin–orbit coupling or phonons, as the bare bands' conductivity masses, averaged over each edge's carriers at 300 K", "program": "The DFT code and BoltzTraP2 26.3.1"}, "notes": ["A carrier's mass is the harmonic mean over directions.", "The distance to the next band is the least at one k-point, among the states within 0.1 eV of the edge.", "Spin–orbit coupling splits a degenerate valence top, and can make the holes' density-of-states mass lighter."], "caution": "Some of these results are doubtful; see the notes after them.", "structure": {"cell": {"a": 4.386, "c": 36.747}, "sites": [["Rb", "3a", 0, 0, 0], ["Cd", "6c", 0, 0, 0.1989], ["Cd", "6c", 0, 0, 0.4105], ["As", "3b", 0, 0, 0.5], ["P", "6c", 0, 0, 0.2689]], "relaxed_in": "r²SCAN+rVV10", "starting_structure": "a calculated one from the Open Quantum Materials Database"}, "values": {"electron_mass_mₑ": 0.058, "electron_masses_by_direction_mₑ": {"in the ab plane": 0.042, "along c": 0.23}, "electron_density_of_states_mass_mₑ": 0.063, "effective_density_of_conduction_states_at_300_K_per_cm3": 4e+17, "conduction_bottom_at": "Γ", "distance_to_the_next_conduction_band_eV": 0.67, "hole_mass_mₑ": 0.5, "hole_masses_by_direction_mₑ": {"in the ab plane": 0.36, "along c": 2.4}, "hole_density_of_states_mass_mₑ": 1.0, "effective_density_of_valence_states_at_300_K_per_cm3": 2.6e+19, "valence_top_at": "Γ", "distance_to_the_next_valence_band_eV": 0.0}, "ground_state": {"method": "r²SCAN+rVV10", "program": "dft", "energy_above_hull_meV_per_atom": 0, "magnetic_order": "none"}, "notes_on_the_results": {"notes": ["Two bands meet at the valence top, to within 5 meV.", "The gap of these bands, 0.26 eV, is well under HSE06's with spin–orbit coupling, 0.47, so a light band's mass is probably too light.", "The remaining notes are on the crystal's structure and ground state.", "In r²SCAN+rVV10, a gap as narrow as this crystal's is often half the real one, or less."], "on_the_method": {"known_error": "These bands' gap is far from HSE06's, which our tests don't cover, and a light band's mass can then be off by a factor of two or more."}}, "run_times": {"this_property": ["r²SCAN+rVV10 single point with band energies, 2 runs (8 atoms, 98 k-points): 8 s (bands at 42 k-points) and 36 s (bands at 80 k-points) on 4 vCPUs.", "r²SCAN+rVV10 single point with band energies, 4 runs (8 atoms, 98 k-points): from 4 s (bands at 92 k-points) to 14 s (bands at 320 k-points) on 16 vCPUs, summing to 31 s.", "BoltzTraP2, band interpolation and Boltzmann transport (8 atoms, 6 bands, 295 irreducible k-points): 16 s on 4 vCPUs (AMD EPYC).", "Together these used 12 vCPU-minutes."]}}